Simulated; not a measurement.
{"material": "amorphous SiO₂/largely crystalline HfO₂ with an oxide layer of 75% Y and 25% B", "family": "dipole layers between amorphous silica and largely crystalline hafnia", "design": {"dopant": "Y", "codopant": "B", "share": 25}, "added_cations_1e14_per_cm2": {"B": 1.81, "Y": 5.44}, "method": "Learned potentials made this structure. NEP89 quenched the two films, and PET-MAD relaxed them, and then, with every mass set to 25 u, melted the middle of the stack at 5000 K, held it at 3200 K for 4.5 ps, cooled it to 1400 K in 9 ps and then to 100 K, and relaxed it. r²SCAN at 500 eV (PAW, Γ point, dipole correction) then relaxed it for up to 12 steps, towards 0.12 eV/Å. Atoms tagged 0 stayed where the potentials put them, and those tagged 2 moved as one body. The undoped stacks' and crystalline oxides' values were calculated beforehand in the DFT code, with the same PAW files. A threshold shift is the vacuum step of a blank, which is the same stack with a layer of HfO₂, less this stack's.", "check_against_measurements": "This method missed its check: for six elements, differences between mean shifts were 0.32 V off, where 0.25 was allowed and predicting no change gives 0.44. That supports a large change's direction, and not its size. The other quantities are unchecked. No measured shift was compared for B. Measured with Y alone, in other stacks: −0.14 V for 0.1 nm of its oxide, and −0.22 V for 0.7 nm (Zheng et al., IEEE Transactions on Electron Devices, 2022).", "limits": "There is no silicon channel, gate metal or fixed charge, and the layer was put at the interface by hand. The potentials have no explicit long-range electrostatics. PET-MAD's energies favour large dipoles more than r²SCAN's do, so it probably exaggerates differences between layers. The slab's free faces can set its gap. The melt's height is fixed by an assumed volume for each oxide, which the added thickness mostly repeats.", "note": "This is one small glass. Its step scatters from glass to glass by 0.6 to 1.2 V, depending on the layer, so only the mean of many is a prediction. A state's shares are as the DFT code divides it among the atoms, and another division would give other shares.", "zero_of_the_shifts": "The blank only adds HfO₂ to HfO₂, which should shift nothing, yet its vacuum step lies 0.26 ± 0.05 V from that of the stack with no layer, for an unknown cause. So the zero of these shifts is unsure by about that much, and those from the blank were mostly more negative than the measured ones.", "threshold_shift_of_all_cells_V": {"mean": -0.289, "standard_error": 0.069, "cells": 127, "mean_from_the_stack_with_no_layer": -0.021}, "r2SCAN": {"vacuum_step_hafnia_less_silica_eV": -0.549, "slab_gap_eV": 4.309, "highest_filled_state_shares": {"O": 0.95, "Si": 0.01, "Hf": 0.02, "B": 0.0, "Y": 0.02}, "lowest_empty_state_shares": {"O": 0.4, "Si": 0.0, "Hf": 0.59, "B": 0.0, "Y": 0.0}, "threshold_shift_V": -0.225, "largest_force_left_eV_per_angstrom": 0.272, "dopants": {"B": {"effective_coordination_number": 2.99, "oxygen_bond_angstrom": 1.366, "share_of_its_oxygens_on_Si": 0.67, "share_of_its_oxygens_on_Hf": 0.17}, "Y": {"effective_coordination_number": 5.31, "oxygen_bond_angstrom": 2.265, "share_of_its_oxygens_on_Si": 0.26, "share_of_its_oxygens_on_Hf": 0.74}}, "Si_O_Si_bridges": 42, "oxygens_on_one_Si": 12, "O_O_bonds": 0}, "structure_from_the_learned_potentials": {"cell_angstrom": [10.5, 10.5, 29.0], "elements": "O O O O O O Si O O O O Si O Si O O O O O O Si Si O O O Si O O Si Si O O Si O O O Si Si O O O Si O Si O Si O O O O O Si Si Si O O Si Si O Si O Si O Si O O O Si O O O Si O O O Hf O O O Hf Hf Hf O O O Hf Hf O O O O O O O O O O O Hf O O Hf O Hf O Hf O O Hf Hf O O Hf O O Hf Hf Hf O O O O O Hf Hf Hf O O O O O O Hf O O O Hf Hf O O Hf Hf O O B O O Y Y O B O Y Y O Y O O O O O O O Y", "tags": "10001101011011010100010001101011110100110100101110011000110110110010001012112222121121221212222111111221211221212112211222212111121221121112221211111111111111111111", "positions_angstrom": [[0.159, 5.927, 13.097], [0.661, 9.747, 8.1], [6.392, 0.08, 5.836], [7.056, 6.276, 7.725], [8.994, 1.658, 11.993], [6.627, 4.473, 9.685], [3.548, 4.322, 8.347], [0.87, 1.411, 12.948], [1.014, 5.761, 5.478], [2.237, 8.679, 10.028], [2.848, 0.135, 11.646], [2.032, 4.522, 5.776], [4.626, 6.817, 11.283], [6.421, 9.399, 9.843], [0.21, 8.219, 5.982], [8.624, 2.037, 9.383], [8.786, 9.761, 6.825], [3.49, 5.399, 9.519], [6.623, 9.384, 8.25], [3.448, 2.837, 8.995], [7.683, 5.137, 8.656], [3.322, 9.894, 10.28], [4.848, 4.446, 7.378], [6.923, 8.059, 5.9], [3.56, 4.6, 5.125], [10.149, 6.54, 9.432], [4.744, 4.164, 11.476], [0.083, 6.417, 7.889], [0.735, 9.256, 9.64], [8.781, 2.547, 7.85], [5.765, 5.686, 14.638], [2.507, 5.236, 12.028], [5.387, 1.659, 16.463], [5.878, 4.452, 18.301], [0.452, 0.403, 5.722], [0.293, 3.676, 11.793], [10.4, 6.648, 6.279], [6.131, 1.59, 6.403], [0.688, 5.824, 10.406], [0.947, 9.279, 13.031], [1.228, 3.154, 5.328], [0.896, 5.187, 11.87], [7.602, 1.926, 6.962], [0.953, 1.858, 6.289], [10.11, 8.106, 9.887], [5.069, 4.354, 5.771], [8.715, 5.872, 9.671], [4.912, 9.71, 10.35], [6.678, 2.388, 11.19], [2.431, 1.623, 6.898], [10.278, 2.245, 7.343], [10.186, 2.509, 12.716], [7.955, 1.488, 10.755], [3.51, 1.493, 8.09], [5.62, 2.829, 5.451], [5.017, 1.381, 7.556], [6.824, 6.013, 13.47], [6.311, 3.955, 11.202], [8.871, 6.285, 5.792], [3.806, 5.431, 11.103], [0.433, 10.452, 10.706], [7.275, 6.494, 6.134], [7.06, 4.786, 12.397], [1.283, 0.049, 12.138], [2.263, 4.556, 7.389], [8.531, 4.134, 7.718], [7.452, 10.454, 10.547], [10.399, 9.663, 6.655], [6.222, 5.468, 5.379], [3.064, 0.186, 8.9], [0.575, 1.249, 16.198], [7.186, 9.444, 6.715], [7.632, 9.173, 20.086], [4.105, 10.147, 23.863], [4.088, 9.038, 19.934], [9.344, 8.032, 19.769], [9.342, 2.5, 21.861], [7.601, 7.707, 23.817], [7.607, 10.15, 23.866], [5.852, 3.748, 23.445], [5.845, 2.902, 19.784], [7.604, 1.09, 22.34], [9.015, 9.332, 17.943], [7.55, 1.374, 20.226], [4.103, 2.454, 23.813], [0.595, 5.275, 18.657], [4.108, 6.334, 22.34], [9.354, 10.47, 22.052], [2.304, 4.061, 18.146], [4.102, 4.898, 23.871], [2.188, 6.618, 18.131], [2.348, 2.494, 21.86], [0.608, 4.894, 23.875], [9.349, 7.748, 21.86], [5.856, 10.471, 22.048], [7.649, 3.858, 19.948], [9.526, 6.713, 18.236], [9.49, 4.112, 18.257], [2.351, 2.68, 19.804], [7.645, 6.562, 20.199], [2.454, 1.481, 18.182], [5.857, 8.999, 23.438], [5.85, 2.498, 21.857], [4.027, 5.247, 18.382], [7.602, 4.899, 23.875], [9.366, 2.702, 19.726], [4.414, 2.902, 16.114], [0.598, 2.452, 23.816], [9.351, 3.749, 23.45], [5.954, 7.986, 19.649], [5.856, 5.218, 22.056], [4.05, 3.858, 19.961], [7.604, 6.338, 22.345], [4.246, 6.562, 19.907], [8.786, 9.469, 14.949], [2.358, 8.996, 23.438], [0.608, 6.332, 22.343], [7.52, 0.136, 18.649], [1.028, 4.809, 15.945], [2.364, 7.743, 21.853], [7.597, 2.456, 23.818], [4.111, 7.705, 23.811], [9.356, 5.222, 22.063], [2.323, 8.033, 19.657], [4.104, 1.085, 22.338], [9.768, 5.142, 14.994], [0.63, 6.565, 20.237], [2.421, 9.306, 18.005], [0.562, 9.069, 19.814], [0.613, 7.702, 23.81], [3.577, 6.696, 14.369], [2.356, 5.216, 22.053], [9.355, 9.001, 23.443], [4.091, 1.31, 20.186], [0.559, 1.362, 20.118], [0.606, 10.143, 23.869], [7.738, 5.324, 18.417], [4.028, 0.018, 18.459], [5.808, 1.643, 18.165], [2.352, 10.468, 22.049], [0.603, 1.084, 22.343], [2.354, 3.748, 23.446], [0.651, 3.871, 20.1], [5.857, 7.747, 21.853], [5.863, 7.368, 11.428], [6.718, 7.09, 17.923], [6.456, 7.375, 12.655], [0.58, 0.152, 18.169], [9.733, 8.149, 13.5], [9.051, 1.43, 18.079], [4.518, 6.082, 15.105], [6.873, 1.435, 15.868], [2.228, 2.689, 16.306], [2.07, 6.842, 15.876], [4.365, 0.388, 16.47], [8.392, 7.751, 16.443], [8.253, 6.442, 14.082], [8.366, 5.361, 16.361], [4.159, 5.866, 16.444], [10.392, 7.185, 15.406], [6.604, 7.896, 10.401], [5.877, 9.54, 18.259], [9.653, 3.103, 14.156], [9.003, 1.099, 15.55]]}, "structure_after_r2SCAN": {"cell_angstrom": [10.5, 10.5, 29.0], "elements": "O O O O O O Si O O O O Si O Si O O O O O O Si Si O O O Si O O Si Si O O Si O O O Si Si O O O Si O Si O Si O O O O O Si Si Si O O Si Si O Si O Si O Si O O O Si O O O Si O O O Hf O O O Hf Hf Hf O O O Hf Hf O O O O O O O O O O O Hf O O Hf O Hf O Hf O O Hf Hf O O Hf O O Hf Hf Hf O O O O O Hf Hf Hf O O O O O O Hf O O O Hf Hf O O Hf Hf O O B O O Y Y O B O Y Y O Y O O O O O O O Y", "tags": "10001101011011010100010001101011110100110100101110011000110110110010001012112222121121221212222111111221211221212112211222212111121221121112221211111111111111111111", "positions_angstrom": [[0.25, 5.542, 13.027], [0.661, 9.747, 8.1], [6.392, 0.08, 5.836], [7.056, 6.276, 7.725], [9.11, 1.54, 11.918], [6.653, 4.408, 9.658], [3.548, 4.322, 8.347], [0.956, 1.074, 12.983], [1.014, 5.761, 5.478], [2.348, 8.59, 9.91], [2.964, -0.024, 11.633], [2.032, 4.522, 5.776], [4.749, 6.787, 11.318], [6.494, 9.342, 9.847], [0.21, 8.219, 5.982], [8.671, 2.019, 9.369], [8.786, 9.761, 6.825], [3.599, 5.389, 9.526], [6.623, 9.384, 8.25], [3.448, 2.837, 8.995], [7.683, 5.137, 8.656], [3.403, 9.82, 10.217], [4.848, 4.446, 7.378], [6.923, 8.059, 5.9], [3.56, 4.6, 5.125], [10.193, 6.433, 9.444], [4.885, 4.142, 11.518], [0.083, 6.417, 7.889], [0.826, 9.155, 9.601], [8.781, 2.547, 7.85], [6.024, 5.281, 14.545], [2.607, 5.183, 11.966], [5.801, 0.926, 16.342], [6.302, 3.531, 18.16], [0.452, 0.403, 5.722], [0.616, 3.339, 11.722], [10.4, 6.648, 6.279], [6.131, 1.59, 6.403], [0.685, 5.545, 10.327], [1.132, 8.952, 12.907], [1.228, 3.154, 5.328], [1.026, 4.915, 11.773], [7.602, 1.926, 6.962], [0.953, 1.858, 6.289], [10.258, 7.978, 9.931], [5.069, 4.354, 5.771], [8.712, 5.872, 9.673], [4.984, 9.67, 10.287], [6.73, 2.272, 11.148], [2.431, 1.623, 6.898], [10.278, 2.245, 7.343], [10.379, 2.241, 12.647], [8.032, 1.408, 10.724], [3.51, 1.493, 8.09], [5.62, 2.829, 5.451], [5.017, 1.381, 7.556], [7.094, 5.744, 13.444], [6.427, 3.851, 11.177], [8.871, 6.285, 5.792], [3.944, 5.4, 11.11], [0.553, 10.323, 10.692], [7.275, 6.494, 6.134], [7.338, 4.583, 12.308], [1.413, -0.216, 12.108], [2.263, 4.556, 7.389], [8.531, 4.134, 7.718], [7.552, 10.382, 10.506], [10.399, 9.663, 6.655], [6.222, 5.468, 5.379], [3.064, 0.186, 8.9], [0.961, 0.515, 16.079], [7.186, 9.444, 6.715], [8.024, 8.225, 19.982], [4.534, 9.162, 23.695], [4.481, 8.11, 19.685], [9.796, 7.1, 19.642], [9.771, 1.516, 21.694], [8.031, 6.722, 23.65], [8.036, 9.165, 23.698], [6.282, 2.764, 23.278], [6.266, 1.978, 19.636], [8.033, 0.105, 22.173], [9.465, 8.418, 17.934], [7.983, 0.445, 20.086], [4.532, 1.47, 23.645], [0.978, 4.349, 18.42], [4.537, 5.35, 22.172], [9.784, 9.486, 21.884], [2.707, 3.13, 17.991], [4.531, 3.913, 23.703], [2.624, 5.672, 18.118], [2.777, 1.51, 21.692], [1.037, 3.909, 23.707], [9.779, 6.764, 21.692], [6.286, 9.487, 21.88], [8.075, 2.929, 19.805], [9.914, 5.812, 18.101], [9.851, 3.178, 18.042], [2.76, 1.72, 19.623], [8.07, 5.62, 20.041], [2.872, 0.521, 17.986], [6.286, 8.015, 23.27], [6.28, 1.513, 21.69], [4.444, 4.309, 18.212], [8.032, 3.914, 23.707], [9.779, 1.785, 19.556], [4.753, 2.151, 16.184], [1.027, 1.467, 23.648], [9.781, 2.764, 23.282], [6.351, 7.055, 19.517], [6.285, 4.234, 21.888], [4.455, 2.898, 19.781], [8.034, 5.353, 22.178], [4.699, 5.592, 19.788], [9.095, 8.971, 15.084], [2.787, 8.012, 23.27], [1.038, 5.347, 22.175], [7.944, -0.812, 18.56], [1.275, 4.245, 16.079], [2.793, 6.759, 21.686], [8.026, 1.471, 23.65], [4.541, 6.72, 23.643], [9.785, 4.237, 21.895], [2.732, 7.086, 19.559], [4.533, 0.101, 22.17], [10.163, 4.674, 14.973], [1.016, 5.626, 20.08], [2.835, 8.294, 17.649], [1.038, 8.155, 19.626], [1.042, 6.718, 23.642], [3.874, 6.377, 14.474], [2.785, 4.232, 21.885], [9.784, 8.016, 23.275], [4.524, 0.337, 19.984], [0.963, 0.407, 19.915], [1.035, 9.159, 23.701], [8.139, 4.422, 18.282], [4.448, -0.905, 18.204], [6.279, 0.734, 18.005], [2.782, 9.484, 21.881], [1.033, 0.099, 22.175], [2.783, 2.763, 23.278], [1.045, 2.922, 19.875], [6.286, 6.762, 21.686], [6.022, 7.257, 11.474], [7.053, 6.174, 17.815], [6.683, 7.103, 12.648], [0.963, -0.766, 17.95], [10.074, 7.742, 13.622], [9.411, 0.518, 17.888], [4.795, 5.618, 15.081], [7.221, 0.962, 15.609], [2.597, 1.896, 16.161], [2.458, 6.476, 16.065], [4.876, -0.418, 16.262], [8.61, 7.029, 16.403], [8.473, 6.162, 14.159], [8.684, 4.676, 16.221], [4.464, 5.168, 16.351], [10.773, 6.684, 15.431], [6.712, 7.871, 10.458], [6.325, 8.622, 18.067], [9.924, 2.781, 14.107], [9.344, 0.606, 15.515]]}, "run_times": ["melt and quench of 2 cells with the learned potential PET-MAD, 64 runs (164 atoms): 1,966 to 5,581 s each on 4 vCPUs (AMD EPYC, Intel Xeon).", "r²SCAN relaxation, 127 runs (164 atoms): 121 to 955 s each on 16 vCPUs (AMD EPYC, Intel Xeon).", "HSE06 single point, 4 runs (164 atoms): 541 to 671 s each on 16 vCPUs (AMD EPYC)."]}